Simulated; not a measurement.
{"formula": "Sc2TiZn3", "space_group": "P4/mmm", "property": "optical response and colour of a metal", "method": {"name": "r²SCAN", "program": "dft", "known_error": "In our tests on 21 metals, its reflectance near 633 nm missed the measured one by 4 percentage points in the median, but by 19 to 28 in copper, TiN and AuAl₂, and in an earlier test by 38 in VN."}, "notes": ["The spectrum is that of independent particles, without local fields or spin–orbit coupling. The free electrons' damping isn't calculated, but taken as 0.1 eV. The transitions between bands are smeared by 0.1 eV, and their lifetimes, which would smooth peaks and dips, are left out.", "A reflectance is a flat surface's at normal incidence, and the colour is that of its mirror reflection in daylight. They and ε are means over polarisations. The film is free-standing and has that mean ε, and the sunlight is AM1.5G. The sphere is far smaller than the wavelength, and a value for a range is a mean over photon energy.", "These are the figures of the magnetic order that is given, and can change much with that order. The plasma energy and colour can be far off if the moments are false. Its magnetic order, with its orbitals, has less symmetry than the structure, and so adds to any difference between polarisations. Domains, or warmth, would average that part out.", "The lowest plasmon is taken as the first energy at which ε₁ rises through zero with an ε₂ under 2, or under 5 if that zero is sharp. The strongest peak of energy loss can lie far higher. Over 8 eV ε₁ often grazes zero, so the plasmon can be many eV wide, and another zero could have counted. Its energy hasn't been tested against measurement.", "The remaining notes are on the crystal's structure and ground state.", "r²SCAN can give a metal moments that are too large, or that the real one lacks, and can choose the wrong order."], "caution": "The crystal's structure or ground state is in some doubt; see the notes after the results.", "values": {"unscreened_plasma_energy_of_free_electrons_eV": 3.32, "polarisation_of_plasmon_and_onset": "across c", "lowest_plasmon_eV": 13.78, "interband_onset_eV": null, "reflectance_percent": {"450 nm": 49, "550 nm": 49, "633 nm": 50, "650 nm": 50}, "permittivity_at_633_nm": {"ε1": 2.3, "ε2": 18}, "interband_ε2": {"0.5 eV": 35, "0.75 eV": 15, "1 eV": 16, "1.25 eV": 20, "1.5 eV": 21, "2 eV": 18, "3 eV": 12, "5 eV": 6.4}, "colour_CIELAB": {"L*": 76, "a*": 1, "b*": 1, "C*": 1}, "sunlight_absorbed_by_an_opaque_piece_percent": 48, "daylight_through_a_10_nm_film_percent": 27, "width_of_hyperbolic_range_eV": null, "absorption_of_a_small_sphere_in_water_um2_per_um3": {"400 to 700 nm": 17, "700 to 1350 nm": 6.1}, "mean_interband_ε2_from_800_to_2500_nm": 19}, "structure": {"cell": {"a": 3.3, "c": 9.598}, "sites": [["Sc", "2g", 0, 0, 0.3244], ["Ti", "1a", 0, 0, 0], ["Zn", "1d", 0.5, 0.5, 0.5], ["Zn", "2h", 0.5, 0.5, 0.1507]], "relaxed_in": "r²SCAN", "starting_structure": "a calculated one from the Alexandria database"}, "ground_state": {"method": "r²SCAN", "program": "dft", "energy_above_hull_meV_per_atom": 21, "magnetic_order": "antiferromagnetic"}, "notes_on_the_results": {"notes": ["The free electrons' plasma energy is 3.32 eV (3.5 across c and 3.0 along c). The plasmon is given for light polarised across c, where the crystal conducts best. That polarisation's ε₁ first rises through zero at 0.88 eV, but with an ε₂ of 15 that is too damped to count as a plasmon. The lowest zero that is sharp, or has little loss, is the plasmon at 13.78 eV.", "Up to 8 eV, the mean ε₂ of the transitions between bands has local peaks of 21 at 1.5 eV and 15 at 6.4 eV. For light polarised across c, the ε₂ of the transitions between bands is already over 1 at 0.3 eV, the lowest energy that is looked at, so no onset is given. A clear window, in which it stays under 1 just above the plasmon, is looked for only where the plasmon lies under 5 eV.", "Between 0.5 and 5 eV, a small sphere of it in water absorbs with its most prominent peak at 4.68 eV, where its cross-section for each volume is 58 μm² per μm³ and ε is −0.92 + 7.4i for the polarisation that absorbs most. The sphere's plasmon needs ε₁ near −3.5 and a small ε₂.", "From 4.44 eV to 5.08 eV, ε₁ is negative for one polarisation and positive for another, and that is the widest of several such stretches. But to count as hyperbolic it has to be larger in size than ε₂ in both, and no such range is 0.05 eV wide. Within that stretch it comes nearest at 4.84 eV, where ε is 1.3 + 6.3i across c and −0.87 + 6.8i along c.", "The order of its spins splits polarisations that the structure makes alike, so its contrast between polarisations and any hyperbolic range may owe something to that order, and aren't given as values.", "The remaining notes are on the crystal's structure and ground state.", "In its magnetic order, a distortion strains the crystal by up to 0.2%, which is averaged out in the structure that is given."]}, "run_times": {"this_property": ["r²SCAN single point with independent-particle optics (12 atoms, 440 k-points, 220-point k-mesh for the optics, 164 bands, k·p interpolation between the k-points, spin-polarised): 74 s on 16 vCPUs (AMD EPYC)."]}}